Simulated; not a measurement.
{"formula": "Zr6Rh7Al16", "space_group": "Fm-3m", "property": "vacancy", "of": {"defect": "Al vacancy", "site": ["Al", "32f", 0.3355, 0.3355, 0.3355], "charge": 0}, "method": {"name": "r²SCAN supercell, relaxed in a fixed cell", "program": "dft", "known_error": "In 25 pure metals the vacancy's energy was 0.3 eV from the measured one on average and up to 1.1 eV off; no alloy or metallic compound was checked, and of magnetic compounds only two oxides, whose O vacancies were 0.3 and 0.9 eV too high."}, "notes": ["It is in a ferromagnetic supercell of 58 atoms that repeats every 8.7 Å.", "In the compound the chemical potential of Al is at most its element's, and wherever it is lower, the vacancy costs less by as much.", "An element's sites are numbered in the order in which the structure lists them."], "caution": "Some of these results are doubtful; see the notes after them.", "structure": {"cell": {"a": 12.273}, "sites": [["Zr", "24e", 0.3102, 0, 0], ["Rh", "4a", 0, 0, 0], ["Rh", "24d", 0, 0.25, 0.25], ["Al", "32f", 0.1195, 0.1195, 0.1195], ["Al", "32f", 0.3355, 0.3355, 0.3355]], "relaxed_in": "r²SCAN", "starting_structure": "a calculated one from the Materials Project"}, "values": {"formation_energy_with_its_atom_put_in_its_element_eV": 2.54, "the_same_with_no_atom_moved_eV": 2.73, "element_as": "fcc Al (space group Fm-3m)", "change_of_net_moment_muB": null}, "ground_state": {"method": "r²SCAN", "program": "dft", "energy_above_hull_meV_per_atom": 0, "magnetic_order": "ferromagnetic", "kind_of_order_is_decided_in_this_method": false}, "notes_on_the_results": {"notes": ["Of the sites that DFT relaxed, the cheapest is Al2.", "Relaxing moves the nearest atoms: 3 Rh by 0.09 Å inwards on average; 6 Al by 0.01 Å inwards on average; 3 Zr by 0.02 Å inwards on average.", "It changes the crystal's net moment by −3.28 μB. The supercell loses most of its net moment, so a lone defect's effect on the moment may be very different.", "The vacancy is set against the supercell relaxed without it, which lies 0.02 eV under the undistorted crystal. A learned potential (PET-OMat) gave DFT its first guesses, and found no other low minimum by pushing the atoms around this vacancy. Also relaxed: Al1 from a pushed guess, 0.28 eV higher (its largest move is Rh's 2.44 Å and its shortest new contact is Al–Rh at 2.71 Å); Al1 from its first guess, 0.35 eV higher (its largest move is Zr's 0.24 Å). That comparison is only on the relaxation's coarser k-points.", "The remaining notes are on the crystal's structure and ground state.", "The magnetic order is undecided, since a rougher run with opposed spins, which are slight within the atomic spheres, ended near or below parallel spins and wasn't followed up. DFT often gives a metal weak moments that the real one lacks, so this one's may not be real."]}, "run_times": {"this_property": ["The learned potential PET-OMat, relaxations of a supercell with a vacancy (57 atoms, 2 defect positions): 82 s on 16 vCPUs (AMD EPYC).", "r²SCAN relaxation in a fixed cell, 7 runs (25 k-points, spin-polarised): from 2.3 min (57 atoms, 7 steps) to 5.0 min (57 atoms, 8 steps) on 16 vCPUs (AMD EPYC), summing to 26 min.", "r²SCAN single point, 5 runs: from 73 s (29 atoms, 400 k-points, spin-polarised) to 5.4 min (57 atoms, 200 k-points, spin-polarised) on 16 vCPUs (AMD EPYC), summing to 12 min.", "r²SCAN single point (29 atoms, 50 k-points, spin-polarised): 45 s on 4 vCPUs (AMD EPYC).", "Together these used 10 vCPU-hours.", "Its runs, timed or not, include those on the perfect crystal, but not any shared ones behind its element's energy."]}}